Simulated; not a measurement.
{"formula": "Ta12MoO33", "space_group": "C2", "property": "surface energy and band edges", "of": {"face": "(1 0 -1)", "termination": "O, with half a plane of Ta at 0.34 Å, half a plane of O at 0.79 Å, O (out of 3 O) at 1.03 Å, half a plane of Ta at 1.58 Å, 2 O (out of 3 O) at 2.06 Å, half a plane of O at 2.36 Å, half a plane of Ta at 2.84 Å and O at 3.28 Å beneath it as cut"}, "method": {"name": "r²SCAN on a slab, with HSE06 for the band edges that are marked so", "program": "dft", "known_error": "In our tests on ten faces, ionisation energies were on average 0.4 eV off in HSE06 and 0.8 in r²SCAN, and up to 1.1 and 1.7 too low (MgO), and seven faces' affinities 0.3 and 0.4 eV off on average, and up to 0.9 and 1.2; the surface energy is untested."}, "notes": ["The band edges are the crystal's own, and leave out the face's states in the gap.", "The cut isn't flat, but goes round some atoms.", "The cut breaks 16.1 Ta–O (2.14 to 2.31 Å) bonds per nm², for the two new faces together.", "The slab is bare and stoichiometric. A learned potential (PET-OMat) chose its cut and starting positions, from which r²SCAN relaxed it, with its middle held. A reconstruction may have been missed.", "The values leave out spin–orbit coupling.", "The remaining notes are on the crystal's structure and ground state.", "The gap in r²SCAN is typically 20 to 30% too narrow, by our tests."], "caution": "Some of these results are doubtful; see the notes after them.", "values": {"surface_energy_J_per_m2": 1.02, "ionisation_energy_eV": 6.06, "electron_affinity_eV": 3.28, "ionisation_energy_hse06_eV": 6.67, "electron_affinity_hse06_eV": 2.94, "gap_at_face_eV": 2.33, "filled_surface_states_above_valence_top_eV": 0.46, "tensile_surface_stress_averaged_over_directions_N_per_m": 2.8, "outer_atoms_move_out_from_slab_middle_A": {"O": 0.23}}, "structure": {"cell": {"a": 22.381, "b": 3.821, "c": 17.799, "beta": 123.43}, "sites": [["Ta", "4c", 0.035, 0.0015, 0.2862], ["Ta", "4c", 0.0831, 0, 0.6192], ["Ta", "4c", 0.1305, 0.504, 0.2322], ["Ta", "4c", 0.1337, 0.9953, 0.955], ["Ta", "4c", 0.2016, 0.0007, 0.5263], ["Ta", "4c", 0.2474, 0.4982, 0.1372], ["Mo", "2a", 0, 0.2481, 0], ["O", "2b", 0, -0.0002, 0.5], ["O", "4c", 0.0241, 0.0008, 0.6738], ["O", "4c", 0.0337, 0.5005, 0.0982], ["O", "4c", 0.049, -0.0001, 0.8442], ["O", "4c", 0.0504, 0.5015, 0.2696], ["O", "4c", 0.0719, 0.999, 0.0135], ["O", "4c", 0.0898, 0.5, 0.6311], ["O", "4c", 0.1058, 0.002, 0.2307], ["O", "4c", 0.1225, 0.0011, 0.4029], ["O", "4c", 0.1472, 0.0004, 0.5739], ["O", "4c", 0.1492, 0.4976, 0.9905], ["O", "4c", 0.1751, -0.0009, 0.7498], ["O", "4c", 0.1786, 0.4992, 0.1748], ["O", "4c", 0.1969, -0.0015, 0.9183], ["O", "4c", 0.2074, 0.501, 0.3491], ["O", "4c", 0.2218, 0.5008, 0.5189], ["O", "4c", 0.2233, -0.0019, 0.1013]], "relaxed_in": "r²SCAN", "starting_structure": "a calculated one from the Materials Project", "slab": {"atoms": 138, "thickness_A": 25.6, "surface_cell": {"a": 3.82, "b": 19.46, "gamma": 90.0}}}, "ground_state": {"method": "r²SCAN", "program": "dft", "energy_above_hull_meV_per_atom": 0, "magnetic_order": "none"}, "notes_on_the_results": {"notes": ["The surface stress isn't converged with thickness: a thinner slab gives 2.3 N/m."]}, "run_times": {"this_property": ["The learned potential PET-OMat, first guess at the structure, which DFT may not use (46 atoms): 11 s on 4 vCPUs (Intel Xeon).", "The learned potential PET-OMat, screening and relaxations of candidate slabs, 8 runs: from 11 s (at most 128 atoms) to 13 min (at most 200 atoms, 7 faces) on 16 vCPUs, summing to 48 min.", "r²SCAN relaxation in a fixed cell (92 atoms, 5 k-points, cell with vacuum, 11 steps): 65 s on 16 vCPUs (AMD EPYC).", "r²SCAN single point, 3 runs: from 58 s (46 atoms, 28 k-points) to 3.3 min (92 atoms, 12 k-points, cell with vacuum) on 4 vCPUs, summing to 6.3 min.", "r²SCAN single point (46 atoms, 360 k-points): 11 s on one H100 GPU.", "r²SCAN single point (46 atoms, 390 k-points): 5.5 min on 16 vCPUs (AMD EPYC).", "r²SCAN relaxation in a fixed cell (138 atoms, 5 k-points, cell with vacuum, 11 steps): 2.4 min on 16 vCPUs (AMD EPYC).", "r²SCAN single point, 17 runs: from 19 s (46 atoms, 24 k-points) to 19 min (184 atoms, 30 k-points, cell with vacuum) on 16 vCPUs, summing to 68 min.", "r²SCAN single point, 2 runs (230 atoms, 20 k-points, cell with vacuum): 8.4 to 10 min each on 32 vCPUs (AMD EPYC).", "r²SCAN single point with band energies, 3 runs: from 15 s (46 atoms, 24 k-points, bands at 1 k-point) to 4.5 min (138 atoms, 12 k-points, bands at 15 k-points, cell with vacuum) on 16 vCPUs, summing to 5.2 min.", "HSE06 single point with band energies (46 atoms, 24 k-points, bands at 2 k-points): 83 s on 32 vCPUs (AMD EPYC).", "HSE06 single point (92 atoms, 4 k-points, cell with vacuum): 3.4 min on 16 vCPUs (AMD EPYC).", "Together these used 47 vCPU-hours and 11 s of an H100.", "These runs were for 7 cuts of its faces together."]}}